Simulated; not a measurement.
{"formula": "Na2Sc2HfSe6", "space_group": "C2/m", "property": "band gap", "method": {"name": "HSE06, without phonons or spin–orbit coupling, but for the values that name the coupling", "program": "dft", "known_error": "In our tests on 150 semiconductors to which it gave 1 to 4 eV, HSE06 missed the measured gap by 0.3 eV on average, and was up to about 1 eV too narrow in ionic ones."}, "notes": ["HSE06's band edges were sought on its k-mesh, at points where the ground state's bands lie at or near their edges, and where its own levels pointed to a narrower gap. So a place that symmetry doesn't fix is usually taken from those bands, and is only rough.", "The change that spin–orbit coupling makes to the gap is from HSE06 made self-consistent with it.", "In our tests on 16 gaps under 4 eV, HSE06 with the coupling was 0.2 eV narrower than measured on average, and it can be 1 eV narrower in an ionic crystal.", "Coordinates of k are in the reciprocal axes of the conventional cell."], "values": {"band_gap_eV": 1.88, "gap_type": "indirect", "valence_top_at": "Γ", "conduction_bottom_at": "zone-boundary point k = (0.5, 0.5, −0.5)", "least_direct_gap_eV": 2.67, "least_direct_gap_at": "near k = (0, 0.86, 0)", "band_gap_with_spin_orbit_eV": 1.71, "least_direct_gap_with_spin_orbit_eV": 2.6}, "structure": {"cell": {"a": 6.681, "b": 11.554, "c": 7.266, "beta": 108}, "sites": [["Na", "4g", 0, 0.1678, 0], ["Sc", "4h", 0, 0.3329, 0.5], ["Hf", "2c", 0, 0, 0.5], ["Se", "4i", 0.2563, 0, 0.2801], ["Se", "8j", 0.2395, 0.164, 0.7208]], "relaxed_in": "r²SCAN+rVV10", "starting_structure": "a calculated one from the Alexandria database"}, "ground_state": {"method": "r²SCAN+rVV10", "program": "dft", "energy_above_hull_meV_per_atom": 5, "band_gap_eV": 1.39, "band_gap_with_spin_orbit_eV": 1.24, "magnetic_order": "none"}, "run_times": {"this_property": ["HSE06 single point with band energies, 2 runs (11 atoms): 13 s (18 k-points, bands at 2 k-points) and 31 s (63 k-points, bands at 8 k-points) on 16 vCPUs (AMD EPYC).", "HSE06+SOC single point with band energies (11 atoms, 18 k-points, bands at 2 k-points): 60 s on 32 vCPUs (AMD EPYC).", "Together these used 44 vCPU-minutes."]}}